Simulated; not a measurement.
{"material": "amorphous La₄₂Ta₃₁Ge₂₇ oxide", "family": "optical oxide films and glasses", "design": {"base": "La", "second": "Ge", "second_percent": 27, "third": "Ta", "third_percent": 31, "fourth": null, "fourth_percent": 0}, "nominal_atomic_percent": {"Ge": 9.17, "La": 14.26, "O": 66.04, "Ta": 10.53}, "method": "One cell of this glass, which learned potentials quenched from the melt and DFT then relaxed. One cell's values scatter about the glass's. Springs kept the hot anions from pairing. So fast a quench leaves more disorder than a real glass has, and the composition may really crystallise or unmix. VASP then calculated the cells in r²SCAN+rVV10 at one k-point, without spin. A cell counts as relaxed if no force is over 0.15 eV/Å. A learned potential proposes how the ions follow a strain or a field, and directions in which it slides are pinned. That can leave one cell's modulus a fifth too high. The moduli are Voigt's averages, an upper bound. Neighbours are counted within 1.32 times the cation's usual distance to its three nearest anions, and their means are over the cations. The mean bond length averages each kind of bond's median. The formation energy is from the elements' crystals and molecules, whose runs had their own cutoff and k-meshes, with no correction. The electrons' responses are plain r²SCAN's. The spectrum is of independent electrons on a finer mesh, with the empty bands raised by HSE06's shift. Tauc's line is fitted where α is 30,000 to 200,000 per cm, and no gap is given where it ends well below the cells' lowest transitions. The index is at 633 nm, from ε∞ in a finite field, with that spectrum's dispersion.", "check_against_measurements": {"summary": "Against measurements on dense films and bulk glasses of oxides and oxynitrides, this method's mean error, and its root-mean-square error in a change, were: density 1% low and 5% (45 cases); Young's modulus 18% low and 21% (29 cases); index 1% high and 3% (34 cases); dielectric constant κ 3% low and 37% (76 cases); Tauc gap 13% low and 23% (31 cases, and 1 with no value). Over amorphous materials of all sorts, they were 1% high and 2% for 50 bond lengths, and 1% high and 13% for 53 coordination numbers. No formation energy or thermal conductivity was compared.", "properties": {"density": {"bar": "met", "least_change_taken_as_resolved": "12%"}, "Young's modulus": {"bar": "missed, with an error in a change of 21% (23% among films), against a bar of 11% and 64% for predicting no change", "least_change_taken_as_resolved": "26%"}, "refractive index": {"bar": "missed, with an error in a change of 4.1% among films, against a bar of 3.5% and 19% for predicting no change", "least_change_taken_as_resolved": "7%"}, "dielectric constant κ": {"bar": "missed, with an error in a change of 37% (45% among films), against a bar of 15% and 90% for predicting no change", "least_change_taken_as_resolved": "57%"}, "Tauc gap": {"bar": "missed, with an error in a change of 23%, against a bar of 9% and 39% for predicting no change", "least_change_taken_as_resolved": "26%"}, "mean bond length": {"bar": "missed, with an error in a change of 2.7% among films, against a bar of 2% and 22% for predicting no change", "least_change_taken_as_resolved": "4%"}, "mean coordination number": {"bar": "missed, with an error in a change of 13% (15% among films), against a bar of 10% and 69% for predicting no change", "least_change_taken_as_resolved": "17%"}}}, "known_limit": "In the comparison with measurements, five of nine films with much La or Zr had a calculated κ of 1.6 to 1.8 times the measured one, though two of LaLuO₃ had a third too little. So a rise in κ that comes from adding either may not be real.", "atoms_in_the_cell": {"Ge": 9, "La": 14, "O": 64, "Ta": 10}, "density_g_per_cm3": 6.56, "youngs_modulus_gpa": 93.407, "mean_coordination": 6.212, "mean_bond_length_angstrom": 2.223, "formation_energy_ev_per_atom": -3.036, "static_dielectric_constant": 15.587, "refractive_index": 2.003, "tauc_gap_ev": 5.105, "bulk_modulus_gpa": 81.838, "shear_modulus_gpa": 35.658, "electronic_dielectric_constant": 3.89, "hse06_gap_between_levels_at_gamma_ev": 4.735, "failures": [], "structure_from_the_learned_potential": {"cubic_cell_side_angstrom": 11.456, "positions_angstrom": {"Ge": [[3.977, 10.727, 9.112], [10.28, 1.842, 7.983], [5.432, 6.681, 2.102], [4.182, 2.628, 7.6], [8.686, 8.899, 9.956], [9.259, 10.666, 6.8], [2.337, 6.789, 3.358], [10.563, 3.395, 5.306], [1.58, 1.725, 4.382]], "La": [[0.463, 9.018, 8.482], [5.347, 6.144, 6.685], [11.405, 9.945, 4.513], [3.494, 3.82, 1.862], [8.937, 0.577, 10.991], [7.411, 3.407, 7.671], [1.136, 4.801, 7.521], [1.705, 2.223, 10.245], [3.864, 11.382, 2.627], [7.423, 4.616, 3.826], [1.403, 9.297, 0.892], [9.521, 6.79, 6.591], [7.005, 10.078, 4.059], [10.945, 4.109, 1.929]], "O": [[5.507, 2.237, 8.681], [11.129, 10.701, 2.203], [1.471, 5.33, 3.03], [1.733, 0.015, 4.499], [9.623, 3.537, 3.883], [9.086, 5.064, 8.498], [6.754, 3.131, 10.807], [4.238, 3.627, 10.858], [3.176, 6.884, 4.993], [9.088, 10.883, 5.077], [10.346, 4.614, 11.189], [9.84, 10.132, 9.584], [0.313, 1.989, 3.191], [8.888, 1.838, 9.024], [0.777, 2.736, 5.631], [9.047, 5.815, 2.391], [6.887, 2.678, 5.441], [1.969, 0.134, 1.331], [5.708, 5.123, 1.295], [1.799, 8.456, 3.255], [10.09, 9.126, 6.853], [7.564, 5.73, 10.966], [3.129, 2.273, 3.747], [7.472, 5.439, 6.079], [4.385, 6.296, 10.744], [3.959, 1.553, 6.234], [4.814, 3.917, 6.509], [10.861, 5.001, 5.899], [6.831, 8.79, 6.122], [3.802, 0.792, 10.016], [9.559, 2.601, 6.536], [7.792, 9.561, 11.271], [5.208, 3.752, 3.599], [1.302, 2.824, 0.96], [5.958, 7.939, 1.021], [2.716, 3.122, 8.288], [3.644, 6.548, 2.166], [1.67, 4.943, 10.09], [4.309, 9.664, 4.417], [9.758, 7.506, 10.194], [0.001, 0.588, 11.025], [10.633, 0.215, 7.372], [6.39, 0.285, 10.997], [2.361, 10.24, 8.94], [0.102, 2.794, 8.588], [1.709, 7.895, 10.417], [4.98, 10.944, 7.654], [6.099, 10.579, 1.947], [10.375, 7.683, 4.362], [4.484, 8.452, 7.07], [3.038, 6.314, 8.071], [7.53, 8.342, 8.719], [3.932, 9.808, 0.646], [5.607, 0.736, 4.054], [5.975, 5.133, 8.819], [8.396, 8.883, 2.676], [0.033, 6.835, 7.851], [7.711, 10.883, 7.623], [11.03, 7.865, 1.437], [6.156, 6.705, 3.668], [9.927, 1.855, 1.244], [5.255, 9.574, 9.714], [1.636, 9.226, 6.185], [4.6, 1.761, 1.124]], "Ta": [[5.145, 2.334, 4.866], [3.32, 8.711, 5.627], [9.247, 5.675, 10.226], [5.313, 1.818, 10.837], [9.668, 7.561, 2.634], [0.184, 0.928, 1.477], [2.725, 6.411, 9.891], [5.79, 9.703, 0.344], [5.783, 4.875, 10.683], [6.314, 9.548, 7.727]]}}, "structure_relaxed_by_dft": {"cubic_cell_side_angstrom": 11.12, "positions_angstrom": {"Ge": [[3.239, 9.852, 9.496], [10.209, 1.504, 7.312], [5.691, 6.569, 1.815], [3.838, 2.547, 7.354], [8.535, 8.828, 9.846], [8.652, 10.373, 7.024], [2.657, 7.104, 3.04], [10.803, 3.244, 4.82], [1.896, 1.37, 4.95]], "La": [[0.422, 8.895, 8.06], [5.229, 5.888, 5.475], [10.841, 9.938, 4.608], [3.459, 3.943, 1.604], [8.462, 1.049, 10.631], [7.298, 3.142, 7.037], [0.722, 4.463, 7.641], [1.48, 1.586, 10.168], [3.39, 10.882, 2.498], [7.573, 4.155, 3.006], [0.567, 9.369, 0.776], [9.135, 6.467, 5.965], [6.683, 10.498, 4.205], [11.074, 5.187, 1.492]], "O": [[5.264, 2.093, 8.263], [9.935, 9.681, 2.356], [1.852, 5.551, 2.875], [2.02, 10.731, 4.864], [10.241, 3.486, 3.149], [8.964, 4.794, 7.92], [6.791, 2.82, 10.248], [4.444, 3.693, 10.419], [3.374, 7.315, 4.649], [8.714, 10.913, 5.321], [10.732, 4.863, 10.148], [9.222, 10.129, 8.89], [0.157, 1.439, 4.046], [8.523, 1.025, 7.779], [1.198, 2.767, 5.816], [8.807, 5.941, 2.328], [6.366, 1.768, 5.353], [1.098, 0.187, 2.06], [5.918, 4.939, 1.117], [2.026, 8.674, 2.612], [9.518, 8.837, 6.669], [7.932, 5.45, 10.46], [2.889, 2.061, 3.621], [7.508, 4.664, 5.231], [4.902, 6.294, 10.03], [3.516, 1.401, 5.998], [4.5, 3.708, 6.173], [10.873, 4.89, 5.477], [6.88, 7.23, 6.491], [3.672, 0.535, 9.407], [9.63, 2.57, 6.008], [7.785, 9.745, 11.111], [5.032, 3.897, 3.564], [0.869, 2.858, 1.177], [6.31, 7.742, 0.68], [2.471, 2.869, 8.34], [3.926, 6.715, 1.805], [2.17, 5.297, 0.008], [4.445, 9.885, 4.788], [9.898, 7.794, 10.132], [10.648, 0.713, 0.184], [11.026, 0.033, 6.907], [6.058, 0.388, 10.935], [1.463, 10.385, 9.819], [10.831, 2.37, 8.677], [2.407, 8.08, 9.796], [2.872, 9.756, 7.649], [5.558, 9.892, 2.072], [10.191, 7.625, 4.181], [4.425, 7.896, 6.909], [2.603, 5.716, 8.177], [7.464, 7.754, 8.973], [3.755, 9.783, 0.22], [5.287, 1.123, 3.132], [6.175, 4.846, 8.256], [7.673, 8.575, 3.376], [10.69, 6.63, 7.936], [6.845, 9.979, 7.103], [10.773, 7.393, 1.4], [6.221, 6.322, 3.43], [8.929, 1.832, 1.691], [5.085, 9.189, 9.339], [1.287, 8.512, 5.905], [3.643, 1.719, 0.618]], "Ta": [[4.774, 2.297, 4.508], [3.118, 9.047, 5.859], [9.461, 5.89, 9.366], [4.916, 1.77, 10.249], [9.225, 7.855, 2.638], [10.845, 1.61, 1.994], [3.051, 6.307, 9.843], [5.717, 9.548, 0.304], [6.171, 4.732, 10.088], [6.08, 8.394, 7.733]]}}, "run_times": ["melt and quench on the learned potential PET-MAD-S 1.6 (with VASP's single points, to correct its pressure), 6 runs (97 to 103 atoms): 7,733 to 12,405 s each on 4 vCPUs (AMD EPYC).", "r²SCAN+rVV10 relaxation in VASP, 6 runs (97 to 103 atoms): 674 to 10,250 s each on 16 vCPUs (AMD EPYC, Intel Xeon).", "r²SCAN response to a field in VASP, 4 runs (97 to 103 atoms): 2,422 to 4,759 s each on 16 vCPUs (AMD EPYC, Intel Xeon).", "r²SCAN+rVV10 force constants in VASP, 4 runs (97 to 103 atoms): 1,646 to 2,593 s each on 16 vCPUs (AMD EPYC, Intel Xeon).", "r²SCAN+rVV10 elastic constants in VASP, 6 runs (97 to 103 atoms): 2,486 to 6,959 s each on 16 vCPUs (AMD EPYC, Intel Xeon).", "HSE06 levels in VASP, 4 runs (97 to 103 atoms): 419 to 588 s each on 16 vCPUs (AMD EPYC, Intel Xeon).", "r²SCAN optical spectrum in VASP, 4 runs (97 to 103 atoms): 819 to 1,681 s each on 16 vCPUs (AMD EPYC, Intel Xeon)."]}